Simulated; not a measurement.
{"formula": "C9H12N4O3", "space_group": "P-1", "property": "refractive index and optical absorption", "method": {"name": "r²SCAN+rVV10 by independent particles, moved to HSE06's gap, without excitons, local fields, phonons or spin–orbit coupling", "program": "dft", "known_error": "In our tests on three crystals of molecules or rare-gas atoms the refractive index was 6 to 9% too high, partly because their relaxed cells are denser than the measured ones."}, "notes": ["Local fields, which are strong in a molecule or a molecular ion, would lower the index most along its bonds, and can halve the birefringence, though they hardly changed a carbonate's.", "The onsets rest on HSE06's gap, which is too narrow in such crystals, and leave out excitons, which lower a real edge and so take back much of that error, or reverse it. In our two tests, that gap lay 0.3 and 0.4 eV above the measured edge of absorption.", "Coordinates of k are in the reciprocal axes of the conventional cell.", "The remaining notes are on the crystal's structure and ground state.", "In a crystal of molecules, the gap in r²SCAN+rVV10 was typically 35 to 45% narrower than by G₀W₀ in our tests."], "structure": {"cell": {"a": 6.962, "b": 7.342, "c": 9.767, "alpha": 84.6, "beta": 90.12, "gamma": 80.4}, "sites": [["C", "2i", 0.0761, 0.1239, 0.2568], ["C", "2i", 0.1272, 0.7948, 0.5784], ["C", "2i", 0.1685, 0.3725, 0.8337], ["C", "2i", 0.2089, 0.91, 0.6537], ["C", "2i", 0.2245, 0.245, 0.0418], ["C", "2i", 0.2301, 0.5015, 0.9077], ["C", "2i", 0.2514, 0.108, 0.1673], ["C", "2i", 0.3085, 0.908, 0.1307], ["C", "2i", 0.3744, 0.7735, 0.2573], ["H", "2i", 0.1053, 0.0478, 0.8317], ["H", "2i", 0.156, 0.2923, 0.4074], ["H", "2i", 0.1319, 0.3828, 0.7255], ["H", "2i", 0.1798, 0.7246, 0.4908], ["H", "2i", 0.1891, 0.8624, 0.0779], ["H", "2i", 0.2571, 0.6399, 0.8782], ["H", "2i", 0.3034, 0.4869, 0.1213], ["H", "2i", 0.3423, 0.9663, 0.6413], ["H", "2i", 0.3689, 0.1409, 0.2303], ["H", "2i", 0.3577, 0.4657, 0.4022], ["H", "2i", 0.4113, 0.3118, 0.5327], ["H", "2i", 0.4311, 0.8997, 0.0604], ["O", "2i", 0.3041, 0.3887, 0.4759], ["O", "2i", 0.3556, 0.606, 0.2525], ["O", "2i", 0.4439, 0.8376, 0.3572], ["N", "2i", 0.0488, 0.224, 0.3641], ["N", "2i", 0.0798, 0.9582, 0.7562], ["N", "2i", 0.1652, 0.2127, 0.9185], ["N", "2i", 0.2652, 0.4189, 0.039]], "relaxed_in": "r²SCAN+rVV10", "starting_structure": "a measured one from the Crystallography Open Database"}, "values": {"refractive_index_at_long_wavelengths": 1.68, "electronic_permittivity": 2.83, "refractive_index_at_589_nm": 1.71, "refractive_index_at_589_nm_by_polarisation": {"at 36° from a": 1.59, "at 39° from c": 1.72, "at 40° from b": 1.81}, "birefringence_at_long_wavelengths": 0.202, "birefringence_at_589_nm": 0.213, "abbe_number": 37, "onset_of_direct_absorption_at_1_per_μm_eV": 5.22, "onset_above_band_gap_eV": 0.03, "onset_of_direct_absorption_at_10_per_μm_eV": 5.27, "direct_absorption_at_589_nm_per_μm": 0, "efficiency_of_an_ideal_solar_cell_0.5_μm_thick_by_direct_absorption_percent": 0.0}, "ground_state": {"method": "r²SCAN+rVV10", "program": "dft", "energy_above_hull_meV_per_atom": 155, "magnetic_order": "none"}, "notes_on_the_results": {"notes": ["Every transition is moved up by 0.88 eV, which makes the least direct gap 5.22 eV, as in HSE06. The band gap in HSE06 is 5.19 eV, and without phonons nothing is absorbed between the two.", "The transition across r²SCAN+rVV10's least direct gap, at a point near k = (0.1, 0.45, −0.16), is weak: its Kane energy 2|p|²/m is 0.08 eV, as a mean over polarisations. The first transition at that point whose mean Kane energy is 1 eV or more lies 0.74 eV higher. But absorption is strong just above that gap, so the transition across the least direct gap doesn't describe the edge.", "Some polarisation reaches 1 per μm at 5.22 eV, and at 5.90 eV all of them do, a spread of 0.68 eV. The first polarisation lies at 47° from b and the last at 32° from c, 58° apart. In between, the strongest absorption falls back to 0.03 per μm, at 5.78 eV.", "Up to 12 eV, the mean ε₂, smoothed by 0.1 eV, has 5 peaks, of which the lowest in energy and the most prominent are 1.9 at 5.5 eV, 3.2 at 7.0 eV, 2.7 at 8.0 eV and 2.1 at 8.8 eV."]}, "run_times": {"this_property": ["HSE06 single point with band energies (56 atoms, 12 k-points, bands at 7 k-points): 31 s on 16 vCPUs (AMD EPYC).", "r²SCAN+rVV10 single point with independent-particle optics (56 atoms, 36 k-points, 18-point k-mesh for the optics, 212 bands, k·p interpolation between the k-points): 36 s on 16 vCPUs (AMD EPYC).", "r²SCAN+rVV10 single point with independent-particle optics (56 atoms, 36 k-points, 1 k-point for the optics, 82 empty bands): 27 s on 16 vCPUs (AMD EPYC).", "Together these used 25 vCPU-minutes."]}}